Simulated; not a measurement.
{"title": "Selective deposition: binding and first reactions of Cu(hfac)₂ [bis(hexafluoroacetylacetonato)copper] on bare Ru(0001)", "notation": "A star marks what is bound to the surface. hfac is hexafluoroacetylacetonato.", "series": [{"series": "Selective deposition: Cu(hfac)₂ [bis(hexafluoroacetylacetonato)copper] on each surface", "what_changes": "the surface"}, {"series": "Selective deposition: each precursor on bare Ru(0001)", "what_changes": "the precursor"}], "method": {"slab": "The slab was cut from the bulk crystal, with 4 atomic layers. The lowest 2 are held at the bulk's places. Its pattern was then repeated in a wider cell. For this record DFT relaxed all but the 50 held atoms of the slab's 100 (Ru₁₀₀), in a periodic cell of 13.49 by 13.49 Å at 120° (1.57 nm²) that is 30 Å high.", "dft": "Plane-wave PAW DFT, with a cutoff of 570 eV (around which the plane waves fade out), a 3×3 mesh of k-points shifted from Γ by 0.5 and 0.5 of a step, Gaussian smearing of 0.2 eV and a dipole correction. Each gas is one molecule in a box, at the same cutoff. Structures were converged on r²SCAN+rVV10's own forces, to 0.03 eV/Å unless a doubt says otherwise, by our optimiser, in which a learned potential only chooses the next point. Each energy is then a single point with a search for lower electronic states, magnetic ones included. The values in optB88-vdW, rev-vdW-DF2 and RPBE are such single points on r²SCAN+rVV10's structures, and not those methods' own minima or saddles. RPBE has no dispersion term, so can put a state that dispersion binds, as it does a large adsorbed molecule, far too high.", "search_for_poses": "Poses of the whole molecule were proposed by the learned potential PET-MAD-S 1.6.0 and another learned potential, from 240 starts and by brief heating. DFT relaxed 6 of the lowest. The bound state is the lowest that stayed whole, of those and of the reactions' own starts, and a lower one may exist.", "search_for_reactions": "The sorts of reaction were chosen by rule, from the molecule's groups and the face's sites. Each was searched with the potential PET-MAD (PET-MAD-S 1.6, learned from r²SCAN without spin), with D3(BJ) added, from many docked starts at a few sites of each kind and from the lowest poses, by climbing from half-made bonds and by driving them. DFT followed the likeliest paths of the likeliest sorts, going by their tops and by how firmly their products are held. A product is its own path's, and a lower one may lie at another site. A saddle has a negative curvature in DFT, and was followed down on both sides. No barrier was searched for between the gas, the bound state and a path's own start. A lower path, or another reaction altogether, may exist.", "states": "All of these are r²SCAN+rVV10's, unless a key names another method. An atom's number is its place in the cell, and a bonded neighbour is any atom within about 1.3 times the sum of the covalent radii, which at a saddle can be a mere contact. Energies count from the surface before the step, with any arriving gas far away. An imaginary wavenumber is from DFT's curvature along a direction that the optimiser's model gave, so its size is a lower limit. Atoms' moments are Hirshfeld's. Where a molecule has no bound empty level, its LUMO is a state of its box. A d band's centre is taken from 10 eV below the Fermi level to 5 eV above. The dipole is the whole cell's, and is positive where its positive end is on top. Lists of vibrations hold the other atoms still, and so can give a smaller imaginary one. Positions are those of the molecule and the atoms that hold it, with the vacuum along +z."}, "known_errors": ["This method's transition states missed our check against measurements: r²SCAN+rVV10 put 18 of 19, mostly of small molecules on silicon and metals, lower against the gas than experiments do, and was off by 0.38 eV on average (76% of their mean size, or 3.7 decades in a rate at 250 °C), and rev-vdW-DF2 by 0.30 eV (59%). A second check judged r²SCAN+rVV10's mean errors by pass marks that we fixed beforehand. Its measurements are mostly of small molecules, and its desorptions mostly of weakly bound ones, near 200 K. The 55 free-energy barriers to desorption from metals were 22% off, mostly too high, which passes, but is no better than guessing one value for all (rev-vdW-DF2 was 30% off, mostly too low, and misses). Without Au and Ag r²SCAN+rVV10's error is 32%, which would miss. The 31 on bare oxides and graphite were 18% off, which passes (rev-vdW-DF2 was 29% off, and misses). The 20 prefactors of desorption were 1.5 decades off, mostly too high, which only just passes, but is no better than guessing one value for all. The 16 free-energy barriers to a first reaction on metals were 26% off, mostly too low, which misses (rev-vdW-DF2 was 26% off, mostly too low, and misses). The 14 free-energy barriers to a layer's decomposition on metals were 51% off, mostly too high, which misses, and is no better than guessing one value for all (rev-vdW-DF2 was 50% off, and misses). The worst was four times too high, in a perfect layer that left its fragments no free site, and 3 more layers gave no value. The 10 chances that a precursor reacts at a collision were 4.2 decades off, too high in 8, which misses, and is no better than guessing one value for all (rev-vdW-DF2 was 4.0 decades off, too high in 8, and misses). About half of those references are our estimates from the dose that saturates a face, whereas the calculation is for its best site. The 12 chances that H₂ or CH₄ reacts at a collision with a metal were 1.6 decades off, too high in 12, which passes (rev-vdW-DF2 was 1.0 decades off, too high in 10, and passes). The 43 full layers' densities were 27% off, which misses. On metals the outcome was right for 42 of 43 molecules that react on heating, and 18 of 27 that leave whole, which misses. Another 5 of its slowest cases hadn't ended. No rate was checked for a precursor of Mo, Ru or Hf, on a native oxide, or for any precursor on a layer.", "In r²SCAN+rVV10, 39 bound states moved by 0.02 eV on average (1% of the binding), and by 0.2 eV at most. The tops of 34 fastest reactions moved by 0.11 eV (11% of the barrier): four were lower by 0.1 to 0.5 eV, and three were higher, the worst by 0.8 and 1.2 eV. Once a slower reaction's top fell by 0.5 eV, which made it the fastest. Both searches share their potentials and their rules for sites, so they can miss the same path.", "Outside the rates, energies are electronic ones, extrapolated to no smearing, with no zero-point, thermal or entropy terms and no spin–orbit coupling. They hold for this slab and coverage, and the slab's size wasn't varied for this case.", "The face is one ideal slab, without steps, defects or impurities other than any that its description names, and it carries one such molecule in each cell.", "These are calculated steps on ideal slabs, and no forecast of whether or where a film grows, even where the methods agree. A rule that we built on such steps called 22 of 50 published cases of selective deposition rightly (44%), where always saying “no selectivity” gets 25."], "doubts": ["Some of these results are doubtful; see the notes after them."], "binding": {"value": {"quantity": "adsorption energy, which is negative where it binds. With its sign turned it's the barrier to desorption, if none lies in the way of adsorption", "eV": {"r²SCAN+rVV10": -5.53, "optB88-vdW": -4.63, "rev-vdW-DF2": -4.66, "RPBE": -0.02}, "agreement": "The slab's 3 methods with dispersion agree on the sign, and span 0.90 eV, or 16% of r²SCAN+rVV10's value."}, "relaxed_poses_above_the_lowest_in_r²SCAN+rVV10_eV": "0.00, 0.00, 0.00, 0.03, 0.55, 0.64. These are the relaxations' own energies, before any search for a lower magnetic state.", "held_by": "6 bonds between its C and the face's Ru, 2 bonds between its Cu and the face's Ru and 6 bonds between its O and the face's Ru", "shortest_distances_Å": {"its C to the face's Ru": 2.13, "its Cu to the face's Ru": 2.64, "its O to the face's Ru": 2.18}, "its_most_stretched_bond": "Cu–O, by 25%", "states": {"the surface alone": {"bonded_neighbours_Å": {"Ru81": "9 Ru at 2.57 to 2.70", "Ru91": "9 Ru at 2.57 to 2.70"}, "bader_charges_e": {"Ru81": -0.06, "Ru91": -0.06}, "work_function_eV": 5.14, "d_band_centres_from_the_fermi_level_eV": {"Ru81": -1.65, "Ru91": -1.65}, "dipole_e_Å": 0.04}, "the free molecule": {"bonded_neighbours_Å": {"Cu101": "O114 1.91, O121 1.91, O107 1.91, O128 1.91", "C109": "O114 1.26, C108 1.39, C110 1.54", "C120": "O121 1.26, C122 1.39, C117 1.54"}, "bader_charges_e": {"Cu101": 1.24, "C109": 0.87, "C120": 0.87}, "moments_muB": {"molecule": 1.0, "Cu101": 0.63}, "homo_lumo_gap_eV": {"r²SCAN+rVV10": 1.88}}, "the bound molecule": {"bonded_neighbours_Å": {"Ru81": "C120 2.13, 9 Ru at 2.58 to 2.73", "Ru91": "C109 2.13, 9 Ru at 2.57 to 2.73", "Cu101": "O128 1.91, O107 1.91, Ru96 2.64, Ru76 2.66", "C109": "O114 1.39, C108 1.47, C110 1.52, Ru91 2.13", "C120": "O121 1.39, C122 1.47, C117 1.52, Ru81 2.13"}, "bader_charges_e": {"Ru81": 0.1, "Ru91": 0.11, "Cu101": 0.83, "C109": 0.47, "C120": 0.47, "sum over the atoms from the gas": -2.37}, "work_function_eV": 5.22, "dipole_e_Å": -0.07}}, "vibrations": {"method": "r²SCAN+rVV10, harmonic, with imaginary wavenumbers written as negative", "moving_atoms": "C10H2CuF12O4", "zero_point_energy_less_the_reactants_eV": -0.15, "wavenumbers_per_cm": [3147, 3140, 1434, 1426, 1283, 1273, 1260, 1247, 1216, 1210, 1186, 1179, 1151, 1144, 1133, 1119, 1098, 1094, 1059, 1056, 994, 987, 980, 980, 899, 895, 793, 787, 786, 784, 753, 751, 706, 702, 651, 646, 635, 634, 594, 584, 569, 568, 533, 532, 515, 507, 501, 484, 463, 461, 399, 385, 381, 376, 361, 353, 350, 340, 320, 318, 284, 273, 254, 242, 228, 227, 208, 204, 193, 169, 158, 147, 128, 119, 101, 96, 90, 87, 81, 71, 65, 64, 61, 57, 54, 49, 47]}, "positions_Å": "Ru76 12.08 0.77 12.22; Ru77 9.47 0.78 12.34; Ru80 14.80 0.81 12.34; Ru81 10.80 3.16 12.33; Ru85 13.50 3.13 12.38; Ru91 14.85 -3.90 12.30; Ru92 12.14 -3.93 12.39; Ru96 13.55 -1.54 12.22; Ru97 10.83 -1.60 12.32; Ru100 16.15 -1.55 12.35; Cu101 12.83 -0.41 14.49; F102 9.59 -3.69 14.79; C103 10.86 -3.92 15.27; F104 11.01 -5.25 15.31; F105 10.85 -3.47 16.52; C106 11.90 -3.20 14.43; O107 11.59 -1.87 14.39; C108 13.21 -3.80 14.44; C109 14.55 -3.22 14.29; C110 15.53 -3.70 15.35; F111 16.81 -3.36 15.05; F112 15.27 -3.15 16.54; F113 15.50 -5.04 15.50; O114 14.67 -1.85 14.09; H115 13.23 -4.79 14.88; F116 10.36 2.24 16.54; C117 10.07 2.81 15.35; F118 10.10 4.14 15.54; F119 8.80 2.47 15.06; C120 11.05 2.36 14.28; O121 10.95 0.99 14.08; C122 12.39 2.96 14.43; C123 13.71 2.38 14.40; C124 14.73 3.11 15.27; F125 14.54 4.44 15.32; F126 16.00 2.92 14.81; F127 14.72 2.65 16.52; O128 14.05 1.05 14.38; H129 12.35 3.94 14.89"}, "reactions": [{"sort": "scission of one of its C–H bonds", "equation": "Cu(hfac)₂ → C₁₀HCuF₁₂O₄* + H*, by C–H scission", "reacting_bonds": {"where_the_path's_search_began": "at a C bonded to two C and one H, over one Ru atom", "bonds_to_break": ["C122–H129"], "pairs_that_the_search_drew_together": ["H129–Ru96", "C122–Ru96"]}, "outcome": "One saddle was found on the path.", "values": [{"quantity": "barrier, from the bound molecule to the highest saddle", "eV": {"r²SCAN+rVV10": 1.56, "optB88-vdW": 1.53, "rev-vdW-DF2": 1.42, "RPBE": 1.26}, "agreement": "The slab's 3 methods with dispersion span 0.14 eV, or 9% of r²SCAN+rVV10's value."}, {"quantity": "energy of the highest saddle, from the reactants apart", "eV": {"r²SCAN+rVV10": -3.97, "optB88-vdW": -3.09, "rev-vdW-DF2": -3.24, "RPBE": 1.24}, "agreement": "The slab's 3 methods with dispersion agree on the sign, and span 0.88 eV, or 22% of r²SCAN+rVV10's value. RPBE, without dispersion, has the opposite sign to r²SCAN+rVV10."}, {"quantity": "reaction energy with all the products on the surface, from the reactants apart", "eV": {"r²SCAN+rVV10": -5.33, "optB88-vdW": -4.41, "rev-vdW-DF2": -4.54, "RPBE": -0.03}, "agreement": "The slab's 3 methods with dispersion agree on the sign, and span 0.92 eV, or 17% of r²SCAN+rVV10's value."}], "states": [{"state": "the path's start", "is": "a minimum", "energy_eV": -5.53, "lengths_Å": {"C122–H129": 1.09, "H129–Ru96": 3.1, "C122–Ru96": 2.64}, "bonded_neighbours_Å": {"Ru96": "C123 2.13, 9 Ru at 2.58 to 2.73", "C122": "H129 1.09, C120 1.44, C123 1.47, Ru80 2.34", "H129": "C122 1.09"}, "bader_charges_e": {"Ru96": 0.1, "C122": -0.14, "H129": 0.09, "sum over the atoms from the gas": -2.37}, "work_function_eV": 5.23, "dipole_e_Å": -0.08, "other_bonds_since_the_reactants": "Ru76–Cu101, Ru76–O128, Ru77–O114, Ru80–C120, Ru80–C122, Ru81–Cu101, Ru81–O107, Ru82–C108 and 6 more formed, and Cu101–O107 and Cu101–O128 parted"}, {"state": "the saddle", "is": "a saddle", "energy_eV": -3.97, "lengths_Å": {"C122–H129": 1.28, "H129–Ru96": 1.83, "C122–Ru96": 2.16}, "imaginary_wavenumber_per_cm": 440, "bonded_neighbours_Å": {"Ru96": "H129 1.83, C122 2.16, C123 2.24, 9 Ru at 2.62 to 2.84", "C122": "H129 1.28, C123 1.48, C120 1.49, Ru96 2.16, Ru76 2.26, Ru80 2.42", "H129": "C122 1.28, Ru96 1.83"}, "bader_charges_e": {"Ru96": 0.11, "C122": -0.39, "H129": 0.01, "sum over the atoms from the gas": -2.47}, "work_function_eV": 5.46, "dipole_e_Å": -0.28, "other_bonds_since_the_reactants": "Ru76–Cu101, Ru76–C122, Ru77–O114, Ru80–C120, Ru80–C122, Ru81–Cu101, Ru81–O107, Ru82–C108 and 6 more formed, and Cu101–O128 parted"}, {"state": "the path's end", "is": "a minimum", "energy_eV": -5.33, "lengths_Å": {"C122–H129": 3.06, "H129–Ru96": 1.83, "C122–Ru96": 2.28}, "bonded_neighbours_Å": {"Ru96": "H129 1.83, C123 2.21, C122 2.28, 9 Ru at 2.66 to 2.76", "C122": "C123 1.45, C120 1.48, Ru76 2.06, Ru96 2.28, Ru80 2.47", "H129": "Ru96 1.83, Ru91 1.87, Ru100 1.92"}, "bader_charges_e": {"Ru96": 0.19, "C122": -0.36, "H129": -0.25, "sum over the atoms from the gas": -2.72}, "work_function_eV": 5.53, "dipole_e_Å": -0.33, "other_bonds_since_the_reactants": "Ru76–Cu101, Ru76–C122, Ru77–O114, Ru80–C120, Ru80–C122, Ru81–Cu101, Ru81–O107, Ru82–C108 and 8 more formed, and Cu101–O107 and Cu101–O128 parted"}], "vibrations_at_its_top": {"method": "r²SCAN+rVV10, harmonic, with imaginary wavenumbers written as negative", "moving_atoms": "C10H2CuF12O4", "zero_point_energy_less_the_reactants_eV": -0.31, "wavenumbers_per_cm": [3139, 1571, 1432, 1280, 1272, 1259, 1241, 1214, 1206, 1185, 1157, 1155, 1140, 1128, 1124, 1122, 1104, 1097, 1091, 1054, 991, 977, 966, 950, 896, 799, 791, 785, 773, 752, 743, 736, 704, 667, 644, 637, 635, 597, 588, 585, 570, 566, 535, 529, 517, 507, 503, 488, 469, 461, 409, 389, 377, 374, 364, 355, 338, 320, 303, 286, 274, 252, 235, 228, 209, 208, 201, 189, 167, 162, 150, 129, 123, 102, 92, 88, 85, 71, 66, 63, 59, 56, 54, 52, 49, 42, -453]}, "positions_Å": {"the saddle": "Ru76 5.42 12.42 12.26; Ru77 2.70 12.51 12.33; Ru80 8.15 12.51 12.34; Ru81 4.09 14.85 12.21; Ru82 1.32 14.81 12.39; Ru85 6.77 14.76 12.34; Ru86 2.70 17.14 12.29; Ru90 5.39 17.09 12.34; Ru96 6.72 10.05 12.42; Ru97 4.02 10.12 12.35; Cu101 4.67 13.70 14.47; F102 4.14 18.56 15.04; C103 3.20 17.63 15.33; F104 2.03 18.28 15.47; F105 3.52 17.13 16.54; C106 3.13 16.53 14.29; O107 4.37 15.94 14.10; C108 1.95 15.66 14.43; C109 1.83 14.23 14.43; C110 0.68 13.68 15.26; F111 0.24 12.47 14.76; F112 1.06 13.43 16.52; F113 -0.39 14.48 15.31; O114 2.83 13.29 14.41; H115 1.10 16.17 14.88; F116 7.62 12.79 16.65; C117 8.28 12.84 15.48; F118 9.13 11.80 15.45; F119 9.02 13.97 15.49; C120 7.32 12.83 14.31; O121 6.53 13.99 14.37; C122 6.62 11.56 13.96; C123 5.73 10.45 14.39; C124 6.16 9.49 15.49; F125 7.49 9.37 15.59; F126 5.66 8.25 15.27; F127 5.69 9.90 16.67; O128 4.40 10.54 14.31; H129 7.68 10.87 13.76", "the path's end": "Ru76 5.40 12.42 12.25; Ru77 2.72 12.51 12.33; Ru80 8.11 12.48 12.33; Ru81 4.10 14.84 12.20; Ru82 1.34 14.80 12.39; Ru85 6.78 14.76 12.35; Ru86 2.70 17.14 12.29; Ru90 5.39 17.09 12.34; Ru91 8.10 7.76 12.31; Ru96 6.73 10.11 12.42; Ru97 4.05 10.10 12.36; Ru100 9.49 10.11 12.31; Cu101 4.77 13.74 14.45; F102 4.14 18.61 15.00; C103 3.22 17.67 15.32; F104 2.04 18.30 15.46; F105 3.57 17.19 16.52; C106 3.15 16.55 14.28; O107 4.40 15.97 14.10; C108 1.98 15.68 14.44; C109 1.87 14.24 14.44; C110 0.73 13.68 15.27; F111 0.29 12.47 14.76; F112 1.12 13.43 16.52; F113 -0.34 14.48 15.33; O114 2.89 13.33 14.40; H115 1.13 16.18 14.88; F116 7.75 12.63 16.62; C117 8.35 12.80 15.43; F118 9.27 11.83 15.29; F119 9.02 13.97 15.48; C120 7.34 12.83 14.29; O121 6.67 14.08 14.36; C122 6.38 11.77 13.94; C123 5.86 10.50 14.42; C124 6.40 9.72 15.61; F125 7.72 9.83 15.77; F126 6.12 8.41 15.48; F127 5.81 10.14 16.74; O128 4.54 10.25 14.30; H129 8.09 9.31 13.35"}}, {"sort": "scission of its Cu–hfac bond", "equation": "Cu(hfac)₂ → Cu(hfac)* + hfac*", "reacting_bonds": {"where_the_path's_search_began": "over one Ru atom", "bonds_to_break": ["Cu101–O107", "Cu101–O114"], "pairs_that_the_search_drew_together": ["Cu101–Ru76", "O107–Ru76"]}, "outcome": "One saddle was found on the path.", "doubts": ["Some of these results are doubtful; see the notes after them."], "values": [{"quantity": "barrier, from the bound molecule to the highest saddle", "eV": {"optB88-vdW": 0.8, "rev-vdW-DF2": 0.88, "RPBE": 0.39}}, {"quantity": "energy of the highest saddle, from the reactants apart", "eV": {"optB88-vdW": -3.83, "rev-vdW-DF2": -3.77, "RPBE": 0.37}}, {"quantity": "reaction energy with all the products on the surface, from the reactants apart", "eV": {"r²SCAN+rVV10": -4.77, "optB88-vdW": -4.06, "rev-vdW-DF2": -4.02, "RPBE": 0.14}, "agreement": "The slab's 3 methods with dispersion agree on the sign, and span 0.75 eV, or 16% of r²SCAN+rVV10's value. RPBE, without dispersion, has the opposite sign to r²SCAN+rVV10."}], "states": [{"state": "the saddle", "is": "a saddle", "lengths_Å": {"Cu101–O107": 2.56, "Cu101–O114": 2.44, "Cu101–Ru76": 2.59, "O107–Ru76": 2.21}, "imaginary_wavenumber_per_cm": 33, "bonded_neighbours_Å": {"Ru76": "O107 2.21, 9 Ru at 2.56 to 2.83, Cu101 2.59", "Cu101": "O121 1.91, Ru77 2.46, Ru76 2.59, Ru97 2.68", "O107": "C106 1.39, Ru76 2.21, Ru96 2.26", "O114": "C109 1.36, Ru81 2.16"}, "bader_charges_e": {"Ru76": 0.22, "Cu101": 0.59, "O107": -1.06, "O114": -1.09, "sum over the atoms from the gas": -2.06}, "work_function_eV": 5.19, "dipole_e_Å": -0.04, "other_bonds_since_the_reactants": "Ru77–Cu101, Ru78–C122, Ru80–C106, Ru81–O114, Ru82–C123, Ru82–O128, Ru85–C108, Ru85–C109 and 2 more formed, and Cu101–O128 parted"}, {"state": "the path's end", "is": "a minimum", "energy_eV": -4.77, "lengths_Å": {"Cu101–O107": 3.6, "Cu101–O114": 3.73, "Cu101–Ru76": 3.54, "O107–Ru76": 2.21}, "bonded_neighbours_Å": {"Ru76": "O107 2.21, O114 2.23, 9 Ru at 2.65 to 2.81", "Cu101": "O121 1.89, Ru97 2.43, Ru98 2.58, Ru77 2.62", "O107": "C106 1.38, Ru96 2.18, Ru76 2.21", "O114": "C109 1.37, Ru81 2.16, Ru76 2.23"}, "bader_charges_e": {"Ru76": 0.32, "Cu101": 0.39, "O107": -1.04, "O114": -1.04, "sum over the atoms from the gas": -2.2}, "work_function_eV": 5.2, "dipole_e_Å": -0.05, "other_bonds_since_the_reactants": "Ru76–O114, Ru77–Cu101, Ru78–C122, Ru80–C106, Ru81–O114, Ru82–C123, Ru82–O128, Ru85–C108 and 4 more formed, and Cu101–O128 parted"}], "notes_on_the_results": {"doubts": ["Its top has no imaginary vibration among the atoms that were moved, so it's very flat, or needs more of the face to move.", "At the path's start Cu101–O107 parted already. No saddle was located for that, and one may lie higher."]}}], "rates": {"about": "Rates are by transition-state theory, from each named method's energies on r²SCAN+rVV10's structures, with a value for each temperature. The spread is the range of the methods' logarithms. rev-vdW-DF2 and optB88-vdW are close kin, so their agreement shows little. Gases are ideal, with their translation, rigid rotation, symmetry number and spin. Calculated vibrations are r²SCAN+rVV10's harmonic ones, of the whole molecule and of the surface's light atoms that it engages. A small imaginary one counts as real, and any under 50 cm⁻¹ is raised to that. Estimated vibrations come from a rule of ours, which turns a gas's rigid motions into soft vibrations and is fitted to calculated ones, so their prefactors are only typical ones. On 919 calculated states, most of them outside that fit, it misses the free energy's thermal part by 12% on average (about 13-fold in a rate at 280 °C), and by far more with bulky ligands, so it's shifted to match a like calculated state where there is one. Every site is taken to cover 0.2 nm², to match the calculated one, to ignore its neighbours and to trap each molecule that strikes it while it's empty. Desorption follows from that by detailed balance. “At once” marks a constant over kT/h, about 10¹³ s⁻¹, where this theory fails and no spread is given. A reaction's rate is how fast an unreacted site is converted for good, if that were its only reaction. A product can fall back until its by-product leaves, or until a further step uses it up, which is assumed to take a second. Only the time that a site spends unreacted is counted, so a rate can exceed that step's. An H atom that splits off an arriving molecule on a metal is assumed not to return. The rate includes the wait for a molecule, so it can't exceed the collisions, and methods that all reach that limit may still differ on the barrier. Tunnelling, other conformers and a weakly bound molecule's free gliding are left out, so the spread isn't the whole error. These are single steps on an ideal face, and not rates of growth.", "celsius": [150, 250, 350, 450], "gas_pressure_Pa": 10, "log10_collisions_with_a_site_per_second": [4.1, 4.0, 4.0, 4.0], "the_whole_molecule": {"vibrations": "calculated", "entropy_of_adsorption_J_per_mol_K_at_250_C_and_1_bar": -266, "desorption": {"log10_prefactor_per_second_at_250_C": 21.7, "log10_rate_constant_per_second": {"r²SCAN+rVV10": [-45.1, -32.3, -23.6, -17.4], "rev-vdW-DF2": [-34.7, -23.9, -16.6, -11.4], "optB88-vdW": [-34.3, -23.6, -16.3, -11.1], "spread": [10.8, 8.7, 7.3, 6.3]}}, "log10_share_of_sites_taken_if_it_did_not_react": {"r²SCAN+rVV10": [0.0, 0.0, 0.0, 0.0], "rev-vdW-DF2": [0.0, 0.0, 0.0, 0.0], "optB88-vdW": [0.0, 0.0, 0.0, 0.0], "spread": [0.0, 0.0, 0.0, 0.0]}}, "reactions": [{"equation": "Cu(hfac)₂ → C₁₀HCuF₁₂O₄* + H*, by C–H scission", "note": "By r²SCAN+rVV10 at 350 °C its H could return within a second, so its rate holds only if that H is carried off.", "vibrations": "calculated", "over_its_transition_state_from_the_bound_molecule": {"log10_prefactor_per_second_at_250_C": 13.5, "log10_rate_constant_per_second": {"r²SCAN+rVV10": [-3.6, -0.3, 1.9, 3.5], "rev-vdW-DF2": [-1.9, 1.0, 3.0, 4.5], "optB88-vdW": [-3.3, -0.1, 2.1, 3.7], "spread": [1.7, 1.3, 1.1, 1.0]}}, "log10_reverse_rate_constant_per_second": {"r²SCAN+rVV10": [-2.9, 0.2, 3.9], "rev-vdW-DF2": [-2.2, 0.8, 2.8, 4.3], "optB88-vdW": [0.7, 2.7, 4.2]}, "log10_chance_that_a_colliding_molecule_reacts_before_it_leaves": {"r²SCAN+rVV10": [0.0, 0.0, 0.0, 0.0], "rev-vdW-DF2": [0.0, 0.0, 0.0, 0.0], "optB88-vdW": [0.0, 0.0, 0.0, 0.0], "spread": [0.0, 0.0, 0.0, 0.0]}, "log10_rate_per_site_per_second_if_it_were_the_only_reaction": {"r²SCAN+rVV10": [-3.6, -0.3, 1.9, 3.4], "rev-vdW-DF2": [-1.9, 1.0, 3.0, 3.8], "optB88-vdW": [-3.3, -0.1, 2.1, 3.5], "spread": [1.7, 1.3, 1.1, 0.4]}}, {"equation": "Cu(hfac)₂ → Cu(hfac)* + hfac*", "note": "By r²SCAN+rVV10 at 150 °C its product mostly falls back, so its rate rests on the assumed further step, and would be higher if that is quicker, as when its parts move apart on the metal or one of them desorbs.", "vibrations": "calculated and estimated", "over_its_transition_state_from_the_bound_molecule": {"log10_prefactor_per_second_at_250_C": 13.5, "log10_rate_constant_per_second": {"rev-vdW-DF2": [3.8, 5.7, 6.9, 7.8], "optB88-vdW": [4.9, 6.5, 7.6, 8.5]}}, "log10_rate_per_site_per_second_if_it_were_the_only_reaction": {"r²SCAN+rVV10": [-8.0, -6.2, -5.0, -4.1], "rev-vdW-DF2": [-6.5, -5.0, -3.9, -3.2], "optB88-vdW": [-5.6, -4.3, -3.4, -2.7], "spread": [2.4, 1.9, 1.6, 1.4]}}]}, "notes_on_the_results": {"doubts": ["The bound molecule comes within 2.8 Å of its periodic image, so its energy includes that contact.", "The bound molecule has a bond far longer than in the gas (Cu–O, by 25%), so it's only loosely called whole."]}, "run_times": ["placing of the adsorbate's starts, by geometry alone: 6 s on 4 vCPUs (Intel Xeon).", "relaxations with a learned potential, and not DFT, 2 runs (129 atoms): 3 to 53 s each on one shared H100.", "anneals by molecular dynamics, and relaxations with a learned potential, and not DFT, 3 runs (129 atoms): 37 to 78 s each on one shared H100.", "search for poses with the learned potential PET-MAD-S 1.6.0 and D3 (129 atoms): 2,280 s on 16 vCPUs (AMD EPYC).", "r²SCAN+rVV10 relaxation, with the learned potential PET-MAD choosing the steps, 3 runs (100 to 129 atoms): 357 to 670 s each on 32 vCPUs (AMD EPYC, Intel Xeon).", "r²SCAN+rVV10 single point, with a search for lower electronic states, 3 runs (100 to 129 atoms): 1,798 to 2,424 s each on 32 vCPUs (AMD EPYC, Intel Xeon).", "r²SCAN+rVV10 relaxation of a molecule in the DFT code, with the learned potential PET-MAD choosing the steps (29 atoms): 97 s on 16 vCPUs (AMD EPYC).", "r²SCAN+rVV10 single point of a molecule in the DFT code, with a search for lower electronic states (29 atoms): 57 s on 16 vCPUs (AMD EPYC).", "r²SCAN+rVV10 relaxation, with the learned potential PET-MAD choosing the steps, 6 runs (129 atoms): 1,046 to 3,851 s each on 60 vCPUs (AMD EPYC, Intel Xeon).", "r²SCAN+rVV10 single point, with a search for lower electronic states, 7 runs (129 atoms): 728 to 2,113 s each on 60 vCPUs (AMD EPYC, Intel Xeon).", "search for the step's paths with the learned potential PET-MAD and D3(BJ), 2 runs (129 atoms): 3,008 to 7,294 s each on 16 vCPUs (Intel Xeon).", "r²SCAN+rVV10 search for saddles and their ends in the DFT code, with the learned potential PET-MAD choosing the steps (129 atoms): 10,385 s on 60 vCPUs (AMD EPYC).", "rev-vdW-DF2 single point of a molecule in the DFT code, with a search for lower electronic states (29 atoms): 85 s on 16 vCPUs (AMD EPYC).", "optB88-vdW single point of a molecule in the DFT code, with a search for lower electronic states (29 atoms): 84 s on 16 vCPUs (AMD EPYC).", "RPBE single point of a molecule in the DFT code, with a search for lower electronic states (29 atoms): 47 s on 16 vCPUs (AMD EPYC).", "rev-vdW-DF2 single point, with a search for lower electronic states, 2 runs (100 to 129 atoms): 626 to 876 s each on 32 vCPUs (AMD EPYC, Intel Xeon).", "optB88-vdW single point, with a search for lower electronic states, 2 runs (100 to 129 atoms): 913 to 944 s each on 32 vCPUs (Intel Xeon).", "RPBE single point, with a search for lower electronic states, 2 runs (100 to 129 atoms): 625 to 1,222 s each on 32 vCPUs (Intel Xeon).", "rev-vdW-DF2 single points on 3 structures in the DFT code, with a search for lower electronic states, 2 runs (129 atoms): 1,999 to 2,000 s each on 32 vCPUs (AMD EPYC, Intel Xeon).", "optB88-vdW single points on 3 structures in the DFT code, with a search for lower electronic states, 2 runs (129 atoms): 2,164 to 3,949 s each on 32 vCPUs (AMD EPYC).", "RPBE single points on 3 structures in the DFT code, with a search for lower electronic states, 2 runs (129 atoms): 2,044 to 3,633 s each on 32 vCPUs (AMD EPYC, Intel Xeon).", "a run of the DFT code that needed more memory (129 atoms): 5,696 s on 60 vCPUs (Intel Xeon).", "r²SCAN+rVV10 search for saddles and their ends in the DFT code, with the learned potential PET-MAD choosing the steps (129 atoms): 11,796 s on 32 vCPUs (AMD EPYC).", "r²SCAN+rVV10 force constants by finite differences in the DFT code, 15 runs (129 atoms): 3,945 to 12,410 s each on 32 vCPUs (AMD EPYC, Intel Xeon).", "r²SCAN+rVV10 force constants by finite differences in the DFT code (29 atoms): 3,607 s on 16 vCPUs (AMD EPYC)."]}